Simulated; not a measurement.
{"formula": "CsErZnTe3", "space_group": "Cmcm", "property": "relaxed structure and ground state", "method": {"name": "PBE", "program": "our DFT code", "in_general": "The crystal is relaxed with density functional theory in our DFT code, a plane-wave PAW code, using PBE, a GGA functional, with spin. DFT starts from a learned potential's guess (PET-MAD or PET-OMat) where that lies near the starting structure, and from the starting structure too where the guess goes far. A few collinear magnetic orders are tried wherever a moment survives, and the relaxation keeps the starting symmetry unless such an order lowers it. All this is at 0 K, for perfectly ordered crystals, without zero-point energy, spin–orbit coupling, a Hubbard U or long-range dispersion forces.", "caveats": ["Holding 4f in the core can leave false steps in formation energy against La and Lu, which keep it in the valence. We haven't measured them in PBE. A frozen 4f shell overstates the lanthanides' contraction. In our r²SCAN tests against measured cells, insulators' volumes were typically 2% too large with Pr or Nd and 1 to 2% too small with Dy to Tm, against 0.5% too large with Y, La or Lu.", "Spin–orbit coupling, which is left out, may narrow this gap. In our tests on 257 tellurides, pooled over methods from PBE and r²SCAN to hybrids and G₀W₀, it took 0.2 eV off the gap in the median, and up to 0.6.", "Our PAW files hold the 4f electrons of Er in the core, as those of a trivalent ion, so its 4f moments and levels are left out unless a method treats that shell by name."]}, "notes": ["Er is calculated as trivalent, with its 4f electrons held in the core, so their moment and levels are left out. Its PAW file is pslibrary's, regenerated by Quantum ESPRESSO 7.5's atomic code with an added f projector that was set by agreement with VASP.", "Holding 4f in the core can leave false steps in formation energy against La and Lu, which keep it in the valence. We haven't measured them in PBE. A frozen 4f shell overstates the lanthanides' contraction. In our r²SCAN tests against measured cells, insulators' volumes were typically 2% too large with Pr or Nd and 1 to 2% too small with Dy to Tm, against 0.5% too large with Y, La or Lu."], "structure": {"cell": {"a": 4.413, "b": 17.341, "c": 11.665}, "sites": [["Cs", "4c", 0, 0.2518, 0.25], ["Er", "4a", 0, 0, 0], ["Zn", "4c", 0, 0.5355, 0.25], ["Te", "4c", 0, 0.9399, 0.25], ["Te", "8f", 0, 0.3826, 0.5574]], "relaxed_in": "PBE", "starting_structure": "a measured one from the Crystallography Open Database", "before_relaxation": {"space_group": "Cmcm", "cell": {"a": 4.36, "b": 16.706, "c": 11.534}, "sites": [["Cs", "4c", 0, 0.2552, 0.25], ["Er", "4a", 0, 0, 0], ["Zn", "4c", 0, 0.5398, 0.25], ["Te", "4c", 0, 0.9412, 0.25], ["Te", "8f", 0, 0.3779, 0.5552]]}}, "values": {"volume_Å3_per_atom": 37.2, "density_g_per_cm3": 5.57, "formation_energy_eV_per_atom": -1.099, "band_gap_eV": 1.4, "least_direct_gap_eV": 1.4, "magnetic_order_without_4f_moments": "none"}, "measured": ["Measured at 153 K: a = 4.360 Å, b = 16.706 Å and c = 11.534 Å (Yao et al., Inorganic Chemistry, 2004; COD 4312036). The relaxed volume is 6.3% larger. In the measured cell, the relaxed fractional coordinates put every atom within 0.09 Å of its measured place."], "notes_on_the_results": {"notes": ["Relaxed CsErZnTe₃: space group Cmcm, 12 atoms in the primitive cell, 37.20 Å³ per atom, 5.57 g/cm³", "Neighbours: Cs has 8 Te (4 at 3.92, 2 at 3.94 and 2 at 4.24 Å). Er has 6 Te (4 at 3.08 and 2 at 3.10 Å) [ErTe₆ octahedron]. Zn has 4 Te (2 at 2.66 and 2 at 2.76 Å) [ZnTe₄ tetrahedron, angles 106 to 115°]. Te1 has 2 Zn at 2.76 Å (106° apart), 2 Er at 3.10 Å and 2 Cs at 3.94 Å. Te2 has 1 Zn at 2.66 Å, 2 Er at 3.08 Å and 3 Cs (2 at 3.92 and 1 at 4.24 Å). The shortest Er–Zn distance is 3.71 Å.", "Formation energy: −1.099 eV per atom, from bcc Cs (space group Im-3m), hcp Er (space group P6_3/mmc), hcp Zn (space group P6_3/mmc) and trigonal Te (space group P3_121).", "Magnetism: no moments survive from a start with parallel spins. Er's 4f moment is left out, since its 4f electrons are held in the core.", "Band gap (PBE): 1.40 eV, direct, at Γ. Spin–orbit coupling, which is left out, may narrow this gap. In our tests on 257 tellurides, pooled over methods from PBE and r²SCAN to hybrids and G₀W₀, it took 0.2 eV off the gap in the median, and up to 0.6."]}, "run_times": {"this_calculation": ["Our DFT code, PBE single point (12 atoms, 24 k-points, spin-polarised): 46 s on 4 vCPUs (Intel Xeon).", "Our DFT code, PBE relaxation (12 atoms, 24 k-points, 8 steps): 48 s on 4 vCPUs (AMD EPYC).", "Our DFT code, PBE relaxation (12 atoms, 120 k-points, 3 steps): 16 s on 16 vCPUs (AMD EPYC).", "Our DFT code, PBE single point with band energies, 2 runs (12 atoms, 24 k-points): 9 s (bands at 4 k-points) and 28 s (bands at 48 k-points) on 4 vCPUs (AMD EPYC).", "Together these used 13 vCPU-minutes."]}}